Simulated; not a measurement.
{"series": "added HX (6.3 per nm², or 1 for each (1×1) cell of the unreconstructed face), on bare Ge(100), with buckled dimers (p(2×2))", "what_changes": "the halogen X", "about": "These values are gathered from the members' own records, and the series may have further members that aren't given here. A pair of members is compared in the methods that have both. The methods disagree on it if two put it in opposite orders, each by more than any stated margin, and it's otherwise too close to tell if one is within that margin. Signs are counted likewise. A percentage is null where the mean size is within the margin. Agreement between methods doesn't show that they're right.", "quantities": [{"quantity": "the mean energy of HX(g) → HX(surface, split or whole), in eV", "methods_and_checks": ["r²SCAN+rVV10, on the lowest structures that a search on learned potentials and DFT's relaxations found. A mean or a change counts from the starting surface. RPBE, rev-vdW-DF2 and HSE06 are single points on the r²SCAN+rVV10 structures and lattice, and of those only rev-vdW-DF2 has dispersion. The cell keeps the untreated lattice, so a modified layer can be strained. Energies have no zero-point, thermal or spin–orbit terms, and none is a barrier. Against measurements, r²SCAN+rVV10 overbound atoms on metals by a mean 12% of their bonds (28% for halogens), where RPBE erred by 5%, and its shifts of levels were off by 38%. Both missed our marks. No binding energy was checked on a semiconductor."], "members": [{"member": "F", "note": "Back bonds broken in the cell: 1. Added atoms that lie beneath a neighbour, other than H on N, O or a halogen: 0. Still whole: 3 of the 8 HF.", "r²SCAN+rVV10": -1.17, "RPBE": -0.64, "rev-vdW-DF2": -0.9, "HSE06": -0.94}, {"member": "Cl", "note": "Back bonds broken in the cell: 6. Added atoms that lie beneath a neighbour: 0. Atoms other than H, N, O, S and halogens that lie over 1.2 Å from the starting places that they best match: 2 Ge (up to 4.8 Å; 2 lifted by over 1.5 Å, and at most 2.8). Still whole: 0 of the 8 HCl. New bonds among the surface's own atoms: 2 Ge–Ge.", "r²SCAN+rVV10": -1.23, "RPBE": -0.66, "rev-vdW-DF2": -1.0, "HSE06": -1.0}, {"member": "Br", "note": "Back bonds broken in the cell: 6. Added atoms that lie beneath a neighbour: 0. Atoms other than H, N, O, S and halogens that lie over 1.2 Å from the starting places that they best match: 2 Ge (up to 4.7 Å; 2 lifted by over 1.5 Å, and at most 2.9). Still whole: 0 of the 8 HBr. New bonds among the surface's own atoms: 2 Ge–Ge.", "r²SCAN+rVV10": -1.4, "RPBE": -0.75, "rev-vdW-DF2": -1.15, "HSE06": -1.13}], "agreement": {"margin": 0.03, "all methods": {"on_each_member's_sign": {"agree": 3, "disagree": 0}, "on_each_pair's_order": {"agree": 2, "disagree": 0, "too_close_to_tell": 1}}, "RPBE against r²SCAN+rVV10": {"on_each_member's_sign": {"agree": 3, "disagree": 0}, "on_each_pair's_order": {"agree": 2, "disagree": 0, "too_close_to_tell": 1}, "mean_difference": 0.583, "mean_absolute_difference_as_percent_of_the_mean_size": 46.1, "mean_absolute_difference_in_changes_between_members_as_percent_of_their_mean_size": 52.2}, "rev-vdW-DF2 against r²SCAN+rVV10": {"on_each_member's_sign": {"agree": 3, "disagree": 0}, "on_each_pair's_order": {"agree": 3, "disagree": 0}, "mean_difference": 0.25, "mean_absolute_difference_as_percent_of_the_mean_size": 19.7, "mean_absolute_difference_in_changes_between_members_as_percent_of_their_mean_size": 17.4}, "HSE06 against r²SCAN+rVV10": {"on_each_member's_sign": {"agree": 3, "disagree": 0}, "on_each_pair's_order": {"agree": 3, "disagree": 0}, "mean_difference": 0.243, "mean_absolute_difference_as_percent_of_the_mean_size": 19.2, "mean_absolute_difference_in_changes_between_members_as_percent_of_their_mean_size": 17.4}}}, {"quantity": "the rise of the vacuum level over the slab's inside, in eV", "methods_and_checks": ["r²SCAN+rVV10, on the lowest structures that a search on learned potentials and DFT's relaxations found. A mean or a change counts from the starting surface. RPBE, rev-vdW-DF2 and HSE06 are single points on the r²SCAN+rVV10 structures and lattice, and of those only rev-vdW-DF2 has dispersion. The cell keeps the untreated lattice, so a modified layer can be strained. Energies have no zero-point, thermal or spin–orbit terms, and none is a barrier. Against measurements, r²SCAN+rVV10 overbound atoms on metals by a mean 12% of their bonds (28% for halogens), where RPBE erred by 5%, and its shifts of levels were off by 38%. Both missed our marks. No binding energy was checked on a semiconductor. A rebuilt layer's shift of levels depends on the structure that its search ended in, which all the methods share. In 76 such layers a second search moved it by a mean 22% (0.24 eV) in r²SCAN+rVV10, and by up to 2 eV, with a change of sign. It moved 78 plain overlayers' shifts by a mean 4%, and seven of those by 0.05 to 0.5 eV."], "members": [{"member": "F", "r²SCAN+rVV10": 0.82, "RPBE": 0.89, "rev-vdW-DF2": 0.93, "HSE06": 0.93}, {"member": "Cl", "r²SCAN+rVV10": 1.0, "RPBE": 1.07, "rev-vdW-DF2": 1.07, "HSE06": 1.12}, {"member": "Br", "r²SCAN+rVV10": 0.91, "RPBE": 0.95, "rev-vdW-DF2": 0.96, "HSE06": 1.02}], "agreement": {"margin": 0.03, "all methods": {"on_each_member's_sign": {"agree": 3, "disagree": 0}, "on_each_pair's_order": {"agree": 2, "disagree": 0, "too_close_to_tell": 1}}, "RPBE against r²SCAN+rVV10": {"on_each_member's_sign": {"agree": 3, "disagree": 0}, "on_each_pair's_order": {"agree": 3, "disagree": 0}, "mean_difference": 0.06, "mean_absolute_difference_as_percent_of_the_mean_size": 6.6, "mean_absolute_difference_in_changes_between_members_as_percent_of_their_mean_size": 16.7}, "rev-vdW-DF2 against r²SCAN+rVV10": {"on_each_member's_sign": {"agree": 3, "disagree": 0}, "on_each_pair's_order": {"agree": 2, "disagree": 0, "too_close_to_tell": 1}, "mean_difference": 0.0767, "mean_absolute_difference_as_percent_of_the_mean_size": 8.4, "mean_absolute_difference_in_changes_between_members_as_percent_of_their_mean_size": 33.3}, "HSE06 against r²SCAN+rVV10": {"on_each_member's_sign": {"agree": 3, "disagree": 0}, "on_each_pair's_order": {"agree": 3, "disagree": 0}, "mean_difference": 0.113, "mean_absolute_difference_as_percent_of_the_mean_size": 12.5, "mean_absolute_difference_in_changes_between_members_as_percent_of_their_mean_size": 5.6}}}, {"quantity": "the energy to take off GeX₂(g), in eV", "methods_and_checks": ["r²SCAN+rVV10. Each value is one local removal from the lowest structure that a search found, with ligands from within 5 Å. What stays behind was only relaxed, so a value is an upper bound, and can jump by several eV between members with the atom that was within reach and how well its hole heals. All the methods share those structures, so their agreement doesn't make such a jump a trend in etching. None has been checked against a measurement. RPBE, rev-vdW-DF2 and HSE06 are single points on the r²SCAN+rVV10 structures and lattice, and of those only rev-vdW-DF2 has dispersion. The cell keeps the untreated lattice, so a modified layer can be strained. Energies have no zero-point, thermal or spin–orbit terms, and none is a barrier."], "members": [{"member": "F", "note": "Bonds cut: 2 Ge–Ge. It had 2 of its 2 ligands already.", "r²SCAN+rVV10": 2.5, "RPBE": 0.93, "rev-vdW-DF2": 1.67, "HSE06": 2.06}, {"member": "Cl", "note": "Bonds cut: 2 Ge–H, 1 Ge–Ge and 1 Ge–Cl. It had 1 of its 2 ligands, and took 1 from other atoms. With the rest in its lowest known form it would be 1.41 eV in r²SCAN+rVV10.", "r²SCAN+rVV10": 1.84, "RPBE": 0.73, "rev-vdW-DF2": 1.3, "HSE06": 1.44}, {"member": "Br", "note": "Bonds cut: 1 Ge–Ge, 2 Ge–H and 1 Ge–Br. It had 1 of its 2 ligands, and took 1 from other atoms.", "r²SCAN+rVV10": 1.91, "RPBE": 0.57, "rev-vdW-DF2": 1.34, "HSE06": 1.4}], "agreement": {"margin": 0.03, "all methods": {"on_each_member's_sign": {"agree": 3, "disagree": 0}, "on_each_pair's_order": {"agree": 2, "disagree": 1}}, "RPBE against r²SCAN+rVV10": {"on_each_member's_sign": {"agree": 3, "disagree": 0}, "on_each_pair's_order": {"agree": 2, "disagree": 1}, "mean_difference": -1.34, "mean_absolute_difference_as_percent_of_the_mean_size": 64.3, "mean_absolute_difference_in_changes_between_members_as_percent_of_their_mean_size": 69.7}, "rev-vdW-DF2 against r²SCAN+rVV10": {"on_each_member's_sign": {"agree": 3, "disagree": 0}, "on_each_pair's_order": {"agree": 3, "disagree": 0}, "mean_difference": -0.647, "mean_absolute_difference_as_percent_of_the_mean_size": 31.0, "mean_absolute_difference_in_changes_between_members_as_percent_of_their_mean_size": 43.9}, "HSE06 against r²SCAN+rVV10": {"on_each_member's_sign": {"agree": 3, "disagree": 0}, "on_each_pair's_order": {"agree": 2, "disagree": 1}, "mean_difference": -0.45, "mean_absolute_difference_as_percent_of_the_mean_size": 21.6, "mean_absolute_difference_in_changes_between_members_as_percent_of_their_mean_size": 16.7}}}, {"quantity": "the energy to take off GeX₄(g), in eV", "methods_and_checks": ["r²SCAN+rVV10. Each value is one local removal from the lowest structure that a search found, with ligands from within 5 Å. What stays behind was only relaxed, so a value is an upper bound, and can jump by several eV between members with the atom that was within reach and how well its hole heals. All the methods share those structures, so their agreement doesn't make such a jump a trend in etching. None has been checked against a measurement. RPBE, rev-vdW-DF2 and HSE06 are single points on the r²SCAN+rVV10 structures and lattice, and of those only rev-vdW-DF2 has dispersion. The cell keeps the untreated lattice, so a modified layer can be strained. Energies have no zero-point, thermal or spin–orbit terms, and none is a barrier."], "members": [{"member": "F", "note": "Bonds cut: 1 Ge–F, 2 Ge–Ge and 1 F–H. It had 2 of its 4 ligands, and took 2 from other atoms.", "r²SCAN+rVV10": 2.86, "RPBE": 1.82, "rev-vdW-DF2": 2.66, "HSE06": 2.45}, {"member": "Cl", "note": "Bonds cut: 2 Ge–H, 1 Ge–Ge and 3 Ge–Cl. It had 1 of its 4 ligands, and took 3 from other atoms. With the rest in its lowest known form it would be 2.81 eV in r²SCAN+rVV10.", "r²SCAN+rVV10": 3.63, "RPBE": 2.26, "rev-vdW-DF2": 3.28, "HSE06": 3.06}, {"member": "Br", "note": "Bonds cut: 2 Ge–H, 1 Ge–Ge and 3 Ge–Br. It had 1 of its 4 ligands, and took 3 from other atoms.", "r²SCAN+rVV10": 3.74, "RPBE": 1.95, "rev-vdW-DF2": 3.31, "HSE06": 2.98}], "agreement": {"margin": 0.03, "all methods": {"on_each_member's_sign": {"agree": 3, "disagree": 0}, "on_each_pair's_order": {"agree": 2, "disagree": 1}}, "RPBE against r²SCAN+rVV10": {"on_each_member's_sign": {"agree": 3, "disagree": 0}, "on_each_pair's_order": {"agree": 2, "disagree": 1}, "mean_difference": -1.4, "mean_absolute_difference_as_percent_of_the_mean_size": 41.1, "mean_absolute_difference_in_changes_between_members_as_percent_of_their_mean_size": 85.2}, "rev-vdW-DF2 against r²SCAN+rVV10": {"on_each_member's_sign": {"agree": 3, "disagree": 0}, "on_each_pair's_order": {"agree": 2, "disagree": 0, "too_close_to_tell": 1}, "mean_difference": -0.327, "mean_absolute_difference_as_percent_of_the_mean_size": 9.6, "mean_absolute_difference_in_changes_between_members_as_percent_of_their_mean_size": 26.1}, "HSE06 against r²SCAN+rVV10": {"on_each_member's_sign": {"agree": 3, "disagree": 0}, "on_each_pair's_order": {"agree": 2, "disagree": 1}, "mean_difference": -0.58, "mean_absolute_difference_as_percent_of_the_mean_size": 17.0, "mean_absolute_difference_in_changes_between_members_as_percent_of_their_mean_size": 39.8}}}, {"quantity": "the energy to take off GeH₂X(g), in eV", "methods_and_checks": ["r²SCAN+rVV10. Each value is one local removal from the lowest structure that a search found, with ligands from within 5 Å. What stays behind was only relaxed, so a value is an upper bound, and can jump by several eV between members with the atom that was within reach and how well its hole heals. All the methods share those structures, so their agreement doesn't make such a jump a trend in etching. None has been checked against a measurement. RPBE, rev-vdW-DF2 and HSE06 are single points on the r²SCAN+rVV10 structures and lattice, and of those only rev-vdW-DF2 has dispersion. The cell keeps the untreated lattice, so a modified layer can be strained. Energies have no zero-point, thermal or spin–orbit terms, and none is a barrier."], "members": [{"member": "Cl", "note": "Bonds cut: 1 Ge–Ge. It had 3 of its 3 ligands already.", "r²SCAN+rVV10": 2.75, "RPBE": 2.03, "rev-vdW-DF2": 2.62, "HSE06": 2.48}, {"member": "Br", "note": "Bonds cut: 2 Ge–H and 1 Ge–Ge. It had 3 of its 3 ligands, but by the net change it left 1 of those behind, and took 1 from other atoms.", "r²SCAN+rVV10": 2.51, "RPBE": 1.55, "rev-vdW-DF2": 2.32, "HSE06": 2.16}], "agreement": {"margin": 0.03, "all methods": {"on_each_member's_sign": {"agree": 2, "disagree": 0}, "on_each_pair's_order": {"agree": 1, "disagree": 0}}, "RPBE against r²SCAN+rVV10": {"on_each_member's_sign": {"agree": 2, "disagree": 0}, "on_each_pair's_order": {"agree": 1, "disagree": 0}, "mean_difference": -0.84, "mean_absolute_difference_as_percent_of_the_mean_size": 31.9, "mean_absolute_difference_in_changes_between_members_as_percent_of_their_mean_size": 100.0}, "rev-vdW-DF2 against r²SCAN+rVV10": {"on_each_member's_sign": {"agree": 2, "disagree": 0}, "on_each_pair's_order": {"agree": 1, "disagree": 0}, "mean_difference": -0.16, "mean_absolute_difference_as_percent_of_the_mean_size": 6.1, "mean_absolute_difference_in_changes_between_members_as_percent_of_their_mean_size": 25.0}, "HSE06 against r²SCAN+rVV10": {"on_each_member's_sign": {"agree": 2, "disagree": 0}, "on_each_pair's_order": {"agree": 1, "disagree": 0}, "mean_difference": -0.31, "mean_absolute_difference_as_percent_of_the_mean_size": 11.8, "mean_absolute_difference_in_changes_between_members_as_percent_of_their_mean_size": 33.3}}}]}